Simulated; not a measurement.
{"formula": "Cu2InAlSe4", "space_group": "I-4", "property": "spin–orbit splittings at the band edges", "method": {"name": "r²SCAN with spin–orbit coupling", "program": "dft", "known_error": "In our tests on 11 semiconductors with no atom heavier than tellurium, r²SCAN's split-off energies were typically 5% under the measured ones (in Carrier and Wei, arXiv:cond-mat/0403409), while its gaps are usually too narrow, and its spin splittings have had only one test against measurement (Sakano et al., arXiv:1205.3005)."}, "notes": ["The bands, and so the gap, were made self-consistent with spin–orbit coupling, with no atom moved.", "The remaining notes are on the crystal's structure and ground state.", "r²SCAN puts Cu's and Ag's filled d levels too high, so such a compound's gap is typically 0.6 to 1.1 eV too narrow, and can close."], "caution": "Some of these results are doubtful; see the notes after them.", "values": {"r²SCAN_gap_without_the_coupling_eV": 0.69, "r²SCAN_gap_with_the_coupling_eV": 0.66, "valence_top_at": "Γ", "conduction_bottom_at": "Γ", "valence_split_off_energy_eV": 0.11, "valence_spin_splitting_meV": 1, "valence_spin_splitting_coefficient_α_eV_Å": 0.07, "conduction_spin_splitting_meV": 0, "conduction_spin_splitting_coefficient_α_eV_Å": "under 0.05"}, "structure": {"cell": {"a": 5.697, "c": 11.362}, "sites": [["Cu", "2a", 0, 0, 0], ["Cu", "2c", 0, 0.5, 0.25], ["In", "2b", 0, 0, 0.5], ["Al", "2d", 0, 0.5, 0.75], ["Se", "8g", 0.2337, 0.2369, 0.8681]], "relaxed_in": "r²SCAN", "starting_structure": "a calculated one from the Materials Project"}, "ground_state": {"method": "r²SCAN", "program": "dft", "energy_above_hull_meV_per_atom": 4, "magnetic_order": "none"}, "notes_on_the_results": {"notes": ["r²SCAN's gap with the coupling, 0.66 eV, is well under HSE06's with spin–orbit coupling, 1.44, which can make the spin splittings many times too large.", "Without the coupling, the valence edge at Γ has three levels within 25 meV. With it, the second pair of levels there lies 15 meV lower than the first, and the third 119 meV lower. That fits one threefold level which the crystal field has split, with a split-off energy of 109 meV, though the levels' orbitals weren't examined.", "Without the coupling, the conduction edge isn't a threefold level that lies clear of the other bands, so it gets no split-off energy.", "Spins at the valence edge: the band's two branches lie within 1 meV of each other. Near Γ they part by 2αk, with a linear coefficient α of 0.07 eV Å across [0 0 1] and next to nothing along it. The spins turn the opposite way to k as k goes round the point, in Dresselhaus's pattern. Their component along any one axis makes up at most 50% of their squared length, with each direction of k weighted by its splitting squared.", "Spins at the conduction edge: the band's two branches lie within 1 meV of each other. Near Γ they have no splitting that is linear in k, or one with a coefficient under 0.05 eV Å."]}, "run_times": {"this_property": ["r²SCAN+SOC single point with band energies (8 atoms, 75 k-points, with a search for the band edges): 2.4 min on 16 vCPUs (Intel Xeon)."]}}